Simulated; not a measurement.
{"film": "porous organosilicate glass (SiCOH) with two methyl groups to three Si", "gas": "HCl", "method": "Plane-wave PAW DFT in VASP 6.6.1, at Γ, in fixed periodic cells with one neutral molecule or atom of the gas. The learned potential PET-MAD-S 1.6, with D3, proposed the sites and paths, and chose the optimiser's steps. Any structure here was then relaxed on r²SCAN+rVV10's own forces, with a cutoff of 400 eV and VASP's standard PAW datasets for most non-metals. Those settings also gave the vibrations, and leave multiple bonds such as N₂'s about 1% too long. Energies are single points at those structures, with more accurate datasets and a cutoff of 600 eV, in r²SCAN+rVV10, rev-vdW-DF2, PBE0-D3(BJ) and r²SCAN. The last lacks long-range dispersion, and any of them may prefer another site or path than the first's. Spin is assumed to be absent. Energies have no zero-point or thermal term, unless they say so.", "cells": "The film is modelled by 5 periodic cells, with no surface, which were chosen from 12 for a low energy and a wide gap. Each was built from chosen groups, with no dangling bond, by Wooten, Winer and Weaire's bond switching on our own rough springs, at a chosen 1.12 g/cm³ and around a pore about 1 nm wide, so its chemistry is assumed, and a deposited film has more defects. The learned potential PET-MAD-S 1.6 then relaxed each, with or without a brief anneal, and kept whichever of 50 or more local disturbances lowered it, and r²SCAN+rVV10 relaxed it to zero stress. This case tried 5 of them, with their atoms relaxed again in VASP.", "check_against_measurements": "This case has no verdict of its own. r²SCAN+rVV10's medians, with zero-point energy, were compared with measurements by marks that were set beforehand. For He, Ne, H₂, O₂, Ar and N₂ in plain, melt-quenched amorphous SiO₂ they're 0.07 eV from silica glass's heats of solution on average, and five bind too strongly. That passes the mark of 0.1 eV, but is 64% of their mean size, so it shows little more than that they're small. SiO₂ of ordinary density that was built by bond switching does the same.", "known_errors": "These are in r²SCAN+rVV10, with percentages of the values' mean size. A case's cells scatter by 0.12 eV (33%) on average, as a standard deviation, so a median of five is itself rough. In cells of 22 films, nearly all of light elements, eight k-points, relaxing at the final settings, or single points in a second code (our DFT code) each moved the value by at most 0.006 eV (under 2%) on average, as did eight copies of the cell with one molecule, in the learned potential. A harder search from another seed found a site more than 0.05 eV lower in 1 of 30 cells, by 0.38 eV (57% of that one).", "film_alone": {"atoms_in_a_cell": {"Si": 27, "C": 18, "O": 45, "H": 54}, "density_g_per_cm3": 1.32, "median_gap_at_Γ_eV": {"r²SCAN+rVV10": 6.24, "rev-vdW-DF2": 5.26, "PBE0-D3(BJ)": 7.77, "r²SCAN": 6.38}}, "definitions": "A cell's energy of solution is that of moving one molecule or atom from the vacuum to the lowest site found in that cell, and is negative where it binds. The gas has to stay whole, with no new covalent bond, though it may bind to a metal's ion, and H₂O, NH₃, HF and H₂ to any cation. The potential relaxed it from dozens of starts in each cell, and r²SCAN+rVV10 from the lowest few of those. A real film also has rare sites that cells so small lack, which could hold the first of a gas more tightly. The gas's vibrations are harmonic, with the film held. One whose force constant is negative or under 0.05 eV/Å² is listed as soft, and is raised to that wherever it's used. The film's strain energy is that of its atoms as they stand, with the gas taken away, minus the relaxed film's. Two of the film's atoms count as bonded up to 0.33 Å beyond their covalent radii's sum, but not a metal to a metal, Si or Ge, nor two cations that only share an edge. A bond is listed as broken or made only if their distance also changes by more than 0.5 Å.", "cells_with_a_value": 5, "free_gas_in_r²SCAN+rVV10": {"bonds_Å": [1.277], "wavenumbers_per_cm": [2950]}, "median_energy_of_solution_eV": {"r²SCAN+rVV10": -0.43, "rev-vdW-DF2": -0.44, "PBE0-D3(BJ)": -0.43, "r²SCAN": -0.27}, "methods_with_dispersion_agree": {"on_the_sign": true, "spread_eV": 0.01, "as_a_percent_of_r²SCAN+rVV10's": 2}, "r²SCAN+rVV10's_median_with_the_gas's_zero-point_energy_eV": -0.38, "by_cell": {"cell 1": {"energy_above_the_free_gas_eV": {"r²SCAN+rVV10": -0.45, "rev-vdW-DF2": -0.45, "PBE0-D3(BJ)": -0.46, "r²SCAN": -0.28}, "r²SCAN+rVV10": {"zero-point_energy_above_the_free_gas's_eV": 0.05, "gas's_wavenumbers_per_cm": [40, 60, 100, 450, 520, 2610], "gas's_bonds_Å": [1.303], "nearest_contacts_Å": "H···O 1.86, H···O 2.69, H···H 2.81, H···Si 2.87, H···Si 2.91, Cl···H 3.03", "gas's_Bader_charge": -0.02, "from_its_centre_to_the_untouched_film's_nearest_atom_Å": 2.91, "film's_largest_move_Å": "H 0.23", "film's_strain_energy_eV": 0.03, "film's_bonds_changed": "none", "gas's_atoms_from_its_centre_Å": "Cl -0.03 0.02 0.00; H 0.92 -0.86 -0.14", "film's_atoms_within_4_Å_of_that_centre": "H -0.21 2.95 -0.75; H -1.38 0.85 -2.58; H -0.52 -0.60 2.97; O 2.21 -2.13 -0.56; H -0.75 -2.83 -1.25; O 3.41 -0.20 0.64; H -1.78 3.19 0.03; O 2.41 1.46 2.38; C -1.14 3.52 -0.80; C -0.10 -3.70 -1.14; O 3.13 2.37 0.05; Si 3.53 1.31 1.21"}}, "cell 2": {"energy_above_the_free_gas_eV": {"r²SCAN+rVV10": -0.42, "rev-vdW-DF2": -0.43, "PBE0-D3(BJ)": -0.43, "r²SCAN": -0.25}, "r²SCAN+rVV10": {"zero-point_energy_above_the_free_gas's_eV": 0.05, "gas's_wavenumbers_per_cm": [20, 50, 90, 410, 510, 2640], "gas's_bonds_Å": [1.301], "nearest_contacts_Å": "H···O 1.89, H···H 2.79, H···Si 2.82, H···O 2.89, H···Si 2.99, H···H 3.08", "gas's_Bader_charge": -0.02, "from_its_centre_to_the_untouched_film's_nearest_atom_Å": 3.08, "film's_largest_move_Å": "H 0.23", "film's_strain_energy_eV": 0.04, "film's_bonds_changed": "none", "gas's_atoms_from_its_centre_Å": "Cl -0.01 -0.02 -0.03; H 0.43 0.76 0.91", "film's_atoms_within_4_Å_of_that_centre": "H -1.79 2.43 0.61; H 1.81 1.58 -1.96; O 1.13 2.07 2.08; H -2.81 -0.51 1.71; H -0.22 -2.68 -2.11; O 3.09 1.74 0.38; H 0.73 3.45 -0.55; H -2.12 -2.11 2.00; H -2.14 -0.45 -2.89; Si 2.29 2.86 1.21; O 2.53 -1.37 -2.58; C -3.01 -1.50 2.15"}}, "cell 3": {"energy_above_the_free_gas_eV": {"r²SCAN+rVV10": -0.39, "rev-vdW-DF2": -0.37, "PBE0-D3(BJ)": -0.39, "r²SCAN": -0.23}, "r²SCAN+rVV10": {"zero-point_energy_above_the_free_gas's_eV": 0.05, "gas's_wavenumbers_per_cm": [30, 50, 100, 390, 500, 2670], "gas's_bonds_Å": [1.298], "nearest_contacts_Å": "H···O 1.89, H···H 2.78, H···O 2.81, Cl···H 2.89, H···Si 2.90, H···Si 2.93", "gas's_Bader_charge": -0.02, "from_its_centre_to_the_untouched_film's_nearest_atom_Å": 2.9, "film's_largest_move_Å": "H 0.11", "film's_strain_energy_eV": 0.02, "film's_bonds_changed": "none", "gas's_atoms_from_its_centre_Å": "Cl 0.03 -0.02 0.01; H -1.05 0.67 -0.19", "film's_atoms_within_4_Å_of_that_centre": "H 2.14 -1.64 -1.13; H -0.11 1.55 -2.65; O -2.47 1.83 -0.66; H 1.15 -2.02 2.16; H 0.14 -2.53 -2.28; O -3.03 -1.40 1.13; H 2.75 -1.37 1.77; O -2.96 1.17 1.81; H -1.62 -2.55 -2.15; C 2.12 -1.76 2.58; C -0.77 2.39 -2.87; H 1.96 -0.94 3.29; C 3.14 -2.07 -1.18; C -0.73 -3.19 -2.21; Si -2.48 2.07 -2.29"}}, "cell 4": {"energy_above_the_free_gas_eV": {"r²SCAN+rVV10": -0.43, "rev-vdW-DF2": -0.44, "PBE0-D3(BJ)": -0.43, "r²SCAN": -0.27}, "r²SCAN+rVV10": {"zero-point_energy_above_the_free_gas's_eV": 0.05, "gas's_wavenumbers_per_cm": [40, 80, 110, 480, 620, 2490], "gas's_bonds_Å": [1.312], "nearest_contacts_Å": "H···O 1.79, H···H 2.61, H···Si 2.80, H···Si 2.81, Cl···H 2.86, Cl···H 2.91", "gas's_Bader_charge": -0.03, "from_its_centre_to_the_untouched_film's_nearest_atom_Å": 2.74, "film's_largest_move_Å": "H 0.26", "film's_strain_energy_eV": 0.05, "film's_bonds_changed": "none", "gas's_atoms_from_its_centre_Å": "Cl -0.01 0.03 -0.02; H 0.45 -0.94 0.74", "film's_atoms_within_4_Å_of_that_centre": "H -2.30 -1.64 -0.40; H 2.29 1.78 0.28; H -1.63 -0.87 2.31; O 1.11 -2.21 1.82; H 0.83 -0.52 -3.11; H 1.39 1.13 -2.83; H -1.96 1.59 2.39; H -3.45 1.07 -0.33; C -1.56 -1.86 2.77; O 3.37 -0.99 1.22; C 1.60 0.20 -3.38; O 3.44 -0.62 -1.36; H -1.83 -3.06 -1.33; C 3.38 1.72 0.31; C -2.67 -2.58 -0.83; H -2.00 -2.59 2.08; Si 2.70 -2.45 1.45; Si 0.17 -2.31 3.17; H 2.21 -3.14 -0.85; Si 3.95 -0.01 0.06"}}, "cell 5": {"energy_above_the_free_gas_eV": {"r²SCAN+rVV10": -0.44, "rev-vdW-DF2": -0.44, "PBE0-D3(BJ)": -0.44, "r²SCAN": -0.29}, "r²SCAN+rVV10": {"zero-point_energy_above_the_free_gas's_eV": 0.05, "gas's_wavenumbers_per_cm": [20, 50, 110, 490, 570, 2520], "gas's_bonds_Å": [1.309], "nearest_contacts_Å": "H···O 1.78, H···H 2.80, H···Si 2.90, H···Si 2.90, H···H 2.96, H···O 2.96", "gas's_Bader_charge": -0.04, "from_its_centre_to_the_untouched_film's_nearest_atom_Å": 3.01, "film's_largest_move_Å": "H 0.10", "film's_strain_energy_eV": 0.03, "film's_bonds_changed": "none", "gas's_atoms_from_its_centre_Å": "Cl -0.03 0.00 -0.02; H 0.95 -0.02 0.85", "film's_atoms_within_4_Å_of_that_centre": "H -1.73 -0.26 -2.43; O 2.32 0.06 1.98; H 1.43 -2.77 -0.13; H 0.87 2.25 -2.13; H 1.84 2.63 0.80; H -1.99 -1.61 2.13; H 2.74 2.01 -0.59; H -1.86 -0.20 3.18; C 2.83 2.36 0.44; O 1.23 -2.20 2.84; C -1.97 -1.29 3.18"}}}, "run_times": ["r²SCAN+rVV10 relaxation and vibrations of the free gas, in VASP (2 atoms): 303 s on 16 vCPUs (Intel Xeon).", "single points in r²SCAN+rVV10, then rev-vdW-DF2, then r²SCAN, then PBE0-D3(BJ), in VASP, 16 runs (2 to 146 atoms): 176 to 2,929 s each on 16 vCPUs (AMD EPYC, Intel Xeon).", "r²SCAN+rVV10 relaxation of the film alone, in VASP, 5 runs (144 atoms): 348 to 709 s each on 16 vCPUs (AMD EPYC, Intel Xeon).", "the search for sites and paths with the learned potential PET-MAD-S 1.6, 5 runs (146 atoms): 3,488 to 8,642 s each on 16 vCPUs (AMD EPYC).", "r²SCAN+rVV10 relaxation of the gas at a site, in VASP, 20 runs (146 atoms): 218 to 743 s each on 16 vCPUs (AMD EPYC, Intel Xeon).", "r²SCAN+rVV10 search for the saddle at a top, in VASP, 73 runs (146 atoms): 523 to 5,205 s each on 16 vCPUs (AMD EPYC, Intel Xeon).", "r²SCAN+rVV10 relaxations from both sides of the highest top, in VASP, 5 runs (146 atoms): 1,405 to 3,339 s each on 16 vCPUs (AMD EPYC, Intel Xeon).", "single points in r²SCAN+rVV10, in VASP, 10 runs (144 atoms): 367 to 645 s each on 16 vCPUs (AMD EPYC, Intel Xeon).", "r²SCAN+rVV10 vibrations of the gas in the held film, in VASP, 10 runs (146 atoms): 691 to 1,604 s each on 16 vCPUs (AMD EPYC, Intel Xeon)."]}